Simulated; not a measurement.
{"formula": "AgBi2InS5", "space_group": "Cmc2_1", "property": "point defect", "of": {"defect": "Sn on In's site"}, "method": {"name": "r²SCAN supercell at one k-point, searched from several starting structures in PBEsol, corrected for its size, and set against HSE06's band edges", "program": "VASP 6.6.1, with our DFT code for the band edges and the permittivity, and pydefect 0.10.1 for the correction"}, "notes": ["Charges from +1 to −1 were calculated, in a supercell of 54 atoms whose images lie 10.6 Å apart. There, at one mean-value k-point, away from Γ, VASP relaxed eleven defect structures with PBEsol, and then, with r²SCAN, the best at each charge that the defect held. A relaxation stops, often at its first step in the second functional, once it is predicted to gain under 4 meV more in the first or 8 meV in the second, and that gain is counted. One that runs out of steps may have up to 50 meV left. The size correction (after Kumagai and Oba) uses a static permittivity of 16 to 84 by axis.", "Only the nearest neighbours are listed, so longer bonds may be left out.", "The remaining notes are on the crystal's structure and ground state.", "r²SCAN puts Cu's and Ag's filled d levels too high, so such a compound's gap is typically 0.6 to 1.1 eV too narrow, and can close.", "With spin–orbit coupling a gap in r²SCAN is usually too narrow, so it needn't be nearer the real one than the gap without."], "caution": "Some of these results are doubtful; see the notes after them.", "values": {"host_band_gap_eV": 1.86, "stable_charges": [1, -1], "transition_levels": [{"charges": "+1/-1", "above_valence_band_eV": 1.08, "below_conduction_band_eV": 0.78}], "formation_energy_with_fermi_level_at_valence_band_top_eV": {"+1": -0.72, "0": 0.46, "-1": 1.44}, "formation_energy_with_fermi_level_in_mid_gap_eV": 0.21, "growth_for_these_energies": {"favours_the_defect": "most", "chemical_potentials_from_elements_at_0_K_eV": {"Sn": -0.66, "In": -1.33}, "in_equilibrium_with": ["the phases into which the crystal would decompose, in its place", "elemental Ag", "solid AgInS₂ from the Materials Project", "solid AgInSnS₄ from the Materials Project"]}, "capture_of_a_carrier": {"charge_before": -1, "captures": "hole", "zero_phonon_line_eV": 0.98, "relaxation_energy_eV": 0.38, "mean_phonon_energy_meV": 26, "huang_rhys_factor": 14.4, "classical_barrier_to_nonradiative_capture_eV": 0.24, "emission_peak_if_radiative_eV": 0.6, "emission_width_at_300_K_eV": 0.34}}, "structure": {"cell": {"a": 3.923, "b": 17.691, "c": 12.714}, "sites": [["Ag", "4a", 0, 0.0124, 0], ["Bi", "4a", 0, 0.347, 0.2778], ["Bi", "4a", 0, 0.4047, 0.7338], ["In", "4a", 0, 0.2937, 0.9828], ["S", "4a", 0, 0.0033, 0.6972], ["S", "4a", 0, 0.1453, 0.924], ["S", "4a", 0, 0.2064, 0.329], ["S", "4a", 0, 0.2192, 0.6136], ["S", "4a", 0, 0.4347, 0.9328]], "relaxed_in": "r²SCAN", "starting_structure": "a calculated one from the Alexandria database"}, "ground_state": {"method": "r²SCAN", "program": "our DFT code", "energy_above_hull_meV_per_atom": 46, "magnetic_order": "none"}, "notes_on_the_results": {"notes": ["Aligned by the mean electrostatic potential, HSE06's valence-band top lies 0.47 eV below r²SCAN's, and its conduction-band bottom 0.09 eV above r²SCAN's, whose gap is 1.30 eV with the supercell's settings. These values leave out spin–orbit coupling, which narrows the ground state's gap by 0.33 eV. Unless it is said below, a deep level stays put while those edges move, so its depth changes by that edge's shift.", "The level (+1/−1) takes more than one electron at once (negative U), and there the charge 0 lies 0.10 eV higher.", "At a charge of +1, it has 6 S at 2.52 to 2.71 Å, where In had 6 S at 2.57 to 2.77 Å. At a charge of −1, it has 6 S at 2.73 to 2.97 Å, where In had 6 S at 2.57 to 2.77 Å.", "These energies put the crystal 46 meV per atom above its competing phases of other formulas, so it is taken as level with them, which narrows the chemical potentials' range or fixes them.", "At a charge of −1 the defect can capture a hole from the valence-band top, which frees 0.98 eV. The atoms then move, by 2.6 amu^½ Å in mass-weighted distance, and give 0.38 eV to phonons, so the emission peaks at 0.60 eV. Of that relaxation, 0.11 eV is the correction for the cell's size, mostly for the ions' polarisation beyond it. The motion and its forces are only those within the cell. By the forces that set off that motion, the phonons' mean energy is 26 meV, and so the Huang–Rhys factor is 14. That makes the band 0.23 eV wide at half its height in the cold, and 0.34 eV at 300 K. The two states' parabolas cross 0.24 eV up, which is the classical barrier to capture without light. Any error in HSE06's gap passes into these energies. This capture is at the level (0/−1), 0.98 eV above the valence-band top and 0.88 eV below the conduction-band bottom. That isn't among the levels above, since the state at a charge of 0 misses being stable by 0.10 eV where it comes nearest. In that state, with one unpaired electron, it has 6 S at 2.61 to 2.83 Å, where In had 6 S at 2.57 to 2.77 Å. Stiff modes rule the phonons' mean energy, so the Huang–Rhys factor is a lower bound. In our tests in GaN, this method's emission peaks were 0.15 to 0.9 eV too low.", "Not every starting structure settled in the search for a distortion that traps an electron at a charge of +1, so a lower state at a charge of 0 may have been missed.", "With the Fermi level less than 0.72 eV above the valence-band top, or less than 0.43 eV below the conduction-band bottom, its energy is below zero, so it would form until it had pushed the Fermi level back."], "on_the_method": {"known_error": "Twenty donors' levels were 0.15 eV from measured ones on average, but the seven deeper than 0.1 eV were 0.4 off and the worst 1.4; formation energies were 0.5 eV off for Schottky and Frenkel pairs, nearly all in halides, and a like calculation of neutral oxygen vacancies was 0.8 eV off."}}, "run_times": {"this_property": ["Our DFT code, r²SCAN single point (18 atoms, 24 k-points): 15 s on 4 vCPUs (AMD EPYC).", "Our DFT code, HSE06 single point with band energies (18 atoms, 60 k-points, bands at 3 k-points): 4.1 min on 32 vCPUs (Intel Xeon).", "Our DFT code, r²SCAN single point with band energies (18 atoms, 81 k-points, bands at 4 k-points): 27 s on 4 vCPUs (AMD EPYC).", "Our DFT code, r²SCAN DFPT Γ-point phonons, permittivity and Born charges with their ground state (18 atoms, 81 k-points, further k-points of its own for the field's response): 2.9 min on 16 vCPUs (AMD EPYC).", "Our DFT code, r²SCAN DFPT Γ-point phonons with their ground state (18 atoms, 240 k-points): 4.5 min on 16 vCPUs (AMD EPYC).", "pydefect, finite-size charge corrections, 11 runs: 2 to 3 s each on 4 vCPUs (AMD EPYC), summing to 26 s.", "Its runs, timed or not, include those on the perfect crystal, and any on an element, but not those behind its hull of competing phases."]}}